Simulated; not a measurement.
{"formula": "Tl2Np2TiSe6", "space_group": "C2/m", "property": "band gap", "method": {"name": "HSE06, without phonons or spin–orbit coupling", "program": "dft", "known_error": "We have no test on such magnets, and in our tests on four magnetic dioxides of actinides HSE06 missed the measured gap by 0.3 eV on average."}, "notes": ["Whether the gap is direct is judged in the zone of the magnetic cell, which is twice as large as the crystal's primitive cell and folds its bands.", "Spin–orbit coupling, which is left out, may narrow or close this gap.", "In our tests on 202 insulators with thallium, it took 0.15 eV off the gap in the median, and up to 1.0.", "HSE06 can hold up moments and open a false gap in a compound that is really a metal, as many with one d electron or a mixed valence are.", "HSE06 with spin–orbit coupling isn't set up here for magnets.", "The remaining notes are on the crystal's structure and ground state.", "A partly filled 5f shell has several states in r²SCAN, and a calculation can end in one that is up to 0.1 eV per atom above the lowest, with another gap and another ranking of the magnetic orders.", "The ground state's moments on neptunium are the spins alone, without the orbital moments that spin–orbit coupling brings. The real moments on neptunium, and their order, may be quite different, or they may vanish.", "r²SCAN puts the filled 5f levels of neptunium too high and the empty ones too low, which can close a gap.", "r²SCAN+rVV10 can give a metal moments that are too large, or that the real one lacks, and can choose the wrong order."], "caution": "The crystal's structure or ground state is in some doubt; see the notes after the results.", "values": {"band_gap_eV": 0.59, "gap_type": "indirect", "least_direct_gap_eV": 0.82, "band_gap_with_spin_orbit_eV": null}, "structure": {"cell": {"a": 7.044, "b": 12.094, "c": 7.982, "beta": 107.95}, "sites": [["Tl", "4g", 0, 0.1744, 0], ["Np", "4h", 0, 0.333, 0.5], ["Ti", "2c", 0, 0, 0.5], ["Se", "4i", 0.2314, 0, 0.2966], ["Se", "8j", 0.2246, 0.1511, 0.7021]], "relaxed_in": "r²SCAN+rVV10", "starting_structure": "a calculated one from the Alexandria database"}, "ground_state": {"method": "r²SCAN+rVV10", "program": "dft", "energy_above_hull_meV_per_atom": 52, "band_gap_eV": 0.0, "band_gap_with_spin_orbit_eV": 0.0, "magnetic_order": "antiferromagnetic"}, "notes_on_the_results": {"notes": ["The structure was relaxed as a metal's, since r²SCAN+rVV10 leaves it no gap.", "The remaining notes are on the crystal's structure and ground state.", "The ground state's bands, in r²SCAN+rVV10, touch or overlap only slightly, and that functional can close a real gap.", "Spin–orbit coupling takes the ground state's density of states at the Fermi level from 0.09 to 0.14 per eV per atom."]}, "run_times": {"this_property": ["HSE06 single point with band energies, with its SCF unconverged, 4 runs (22 atoms, 24 k-points, spin-polarised): from 6.8 min to 14 min (both of those: bands at 3 k-points) on 32 vCPUs (Intel Xeon), summing to 39 min.", "PBEsol+U single point, with its SCF unconverged (22 atoms, 9 k-points, spin-polarised): 4.9 min on 4 vCPUs (Intel Xeon).", "PBEsol+U single point, 2 runs (22 atoms, 9 k-points, spin-polarised): 45 s to 13 min each on 4 vCPUs (Intel Xeon).", "PBEsol+U search for the lowest filling of the orbitals (22 atoms, 9 k-points, spin-polarised, light settings): 8.2 min on 4 vCPUs (Intel Xeon).", "HSE06 single point with band energies, 2 runs (22 atoms, 24 k-points, spin-polarised): 75 min (bands at 3 k-points) and 84 min (bands at 7 k-points) on 32 vCPUs (Intel Xeon).", "Together these used 107 vCPU-hours."]}}